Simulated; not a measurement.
{"formula": "CdP2", "space_group": "Pna2_1", "property": "shifts of the vibrations at Γ with pressure", "method": {"name": "harmonic modes at Γ, from force constants by perturbation theory in r²SCAN, in cells with 2% less and more volume, with the shape and atoms relaxed", "program": "The DFT code, with our own scripts for the modes and their slopes", "known_error": "In our tests on 14 insulators without moments, half of 62 measured slopes, all under 10 cm⁻¹ per GPa, were met within 0.4, and nine in ten within 1.1."}, "notes": ["A Grüneisen parameter is −d ln ν/d ln V, and a slope is that times the frequency over the bulk modulus, both at zero pressure and 0 K.", "In our tests, two codes' Grüneisen parameters differed by up to 0.15 for lines above 170 cm⁻¹, and mostly by up to 0.4 for those from 90 to 150, and none under 90 was compared. For a line near 90 cm⁻¹ that pressure softens fast, they were −5.9 and −4.4.", "Polar modes are taken at their transverse frequencies.", "The remaining notes are on the crystal's structure and ground state.", "The gap in r²SCAN is typically 20 to 30% too narrow, by our tests."], "values": {"highest_mode_slope_cm-1_per_GPa": 6.5, "highest_mode_gruneisen_parameter": 0.87, "least_gruneisen_parameter_of_modes_from_50_cm-1": -0.8, "modes": [{"frequency_cm-1": 57, "symmetry": "A2", "allowed_in": "Raman", "gruneisen_parameter": -0.4, "slope_cm-1_per_GPa": -0.4, "kinetic_energy_and_motion": "Cd 76%, P 24%"}, {"frequency_cm-1": 59, "symmetry": "B1", "allowed_in": "Raman and infrared", "gruneisen_parameter": -0.5, "slope_cm-1_per_GPa": -0.5, "kinetic_energy_and_motion": "Cd 71%, P 29%"}, {"frequency_cm-1": 74, "symmetry": "A1", "allowed_in": "Raman and infrared", "gruneisen_parameter": 0.9, "slope_cm-1_per_GPa": 1.1, "kinetic_energy_and_motion": "Cd 93%"}, {"frequency_cm-1": 77, "symmetry": "B2", "allowed_in": "Raman and infrared", "gruneisen_parameter": 0.6, "slope_cm-1_per_GPa": 0.7, "kinetic_energy_and_motion": "Cd 91%"}, {"frequency_cm-1": 77, "symmetry": "A2", "allowed_in": "Raman", "gruneisen_parameter": 0.3, "slope_cm-1_per_GPa": 0.4, "kinetic_energy_and_motion": "Cd 91%"}, {"frequency_cm-1": 82, "symmetry": "B1", "allowed_in": "Raman and infrared", "gruneisen_parameter": 0.2, "slope_cm-1_per_GPa": 0.3, "kinetic_energy_and_motion": "Cd 89%"}, {"frequency_cm-1": 82, "symmetry": "B2", "allowed_in": "Raman and infrared", "gruneisen_parameter": 1.1, "slope_cm-1_per_GPa": 1.4, "kinetic_energy_and_motion": "Cd 92%"}, {"frequency_cm-1": 89, "symmetry": "A1", "allowed_in": "Raman and infrared", "gruneisen_parameter": 0.8, "slope_cm-1_per_GPa": 1.2, "kinetic_energy_and_motion": "Cd 91%"}, {"frequency_cm-1": 104, "symmetry": "A2", "allowed_in": "Raman", "gruneisen_parameter": -0.8, "slope_cm-1_per_GPa": -1.4, "kinetic_energy_and_motion": "P 82%, Cd 18%"}, {"frequency_cm-1": 127, "symmetry": "A1", "allowed_in": "Raman and infrared", "gruneisen_parameter": 0.1, "slope_cm-1_per_GPa": 0.1, "kinetic_energy_and_motion": "P 75%, Cd 25%"}, {"frequency_cm-1": 133, "symmetry": "A2", "allowed_in": "Raman", "gruneisen_parameter": 1.4, "slope_cm-1_per_GPa": 3.0, "kinetic_energy_and_motion": "Cd 93%"}, {"frequency_cm-1": 176, "symmetry": "B2", "allowed_in": "Raman and infrared", "gruneisen_parameter": 1.21, "slope_cm-1_per_GPa": 3.5, "kinetic_energy_and_motion": "P 75%, Cd 25%"}, {"frequency_cm-1": 182, "symmetry": "B1", "allowed_in": "Raman and infrared", "gruneisen_parameter": 1.51, "slope_cm-1_per_GPa": 4.4, "kinetic_energy_and_motion": "P 74%, Cd 26%"}, {"frequency_cm-1": 198, "symmetry": "B1", "allowed_in": "Raman and infrared", "gruneisen_parameter": 1.88, "slope_cm-1_per_GPa": 6.0, "kinetic_energy_and_motion": "P 59%, Cd 41%"}, {"frequency_cm-1": 198, "symmetry": "B2", "allowed_in": "Raman and infrared", "gruneisen_parameter": 1.42, "slope_cm-1_per_GPa": 4.5, "kinetic_energy_and_motion": "P 87%"}, {"frequency_cm-1": 242, "symmetry": "A1", "allowed_in": "Raman and infrared", "gruneisen_parameter": 1.3, "slope_cm-1_per_GPa": 5.1, "kinetic_energy_and_motion": "P 88%"}, {"frequency_cm-1": 245, "symmetry": "A2", "allowed_in": "Raman", "gruneisen_parameter": 1.48, "slope_cm-1_per_GPa": 5.9, "kinetic_energy_and_motion": "P 87%"}, {"frequency_cm-1": 293, "symmetry": "A2", "allowed_in": "Raman", "gruneisen_parameter": 1.06, "slope_cm-1_per_GPa": 5.0, "kinetic_energy_and_motion": "P 96%"}, {"frequency_cm-1": 294, "symmetry": "A1", "allowed_in": "Raman and infrared", "gruneisen_parameter": 0.94, "slope_cm-1_per_GPa": 4.5, "kinetic_energy_and_motion": "P 94%"}, {"frequency_cm-1": 302, "symmetry": "B2", "allowed_in": "Raman and infrared", "gruneisen_parameter": 0.87, "slope_cm-1_per_GPa": 4.2, "kinetic_energy_and_motion": "P 93%"}, {"frequency_cm-1": 302, "symmetry": "B1", "allowed_in": "Raman and infrared", "gruneisen_parameter": 0.9, "slope_cm-1_per_GPa": 4.4, "kinetic_energy_and_motion": "P 94%"}, {"frequency_cm-1": 311, "symmetry": "A2", "allowed_in": "Raman", "gruneisen_parameter": 0.83, "slope_cm-1_per_GPa": 4.2, "kinetic_energy_and_motion": "P 96%"}, {"frequency_cm-1": 312, "symmetry": "B1", "allowed_in": "Raman and infrared", "gruneisen_parameter": 1.12, "slope_cm-1_per_GPa": 5.6, "kinetic_energy_and_motion": "P 98%"}, {"frequency_cm-1": 326, "symmetry": "B2", "allowed_in": "Raman and infrared", "gruneisen_parameter": 1.19, "slope_cm-1_per_GPa": 6.3, "kinetic_energy_and_motion": "P 92%"}, {"frequency_cm-1": 326, "symmetry": "A1", "allowed_in": "Raman and infrared", "gruneisen_parameter": 1.05, "slope_cm-1_per_GPa": 5.6, "kinetic_energy_and_motion": "P 91%"}, {"frequency_cm-1": 410, "symmetry": "A1", "allowed_in": "Raman and infrared", "gruneisen_parameter": 1.28, "slope_cm-1_per_GPa": 8.5, "kinetic_energy_and_motion": "P 100%; stretches P–P"}, {"frequency_cm-1": 411, "symmetry": "A2", "allowed_in": "Raman", "gruneisen_parameter": 1.27, "slope_cm-1_per_GPa": 8.4, "kinetic_energy_and_motion": "P 99%; stretches P–P"}, {"frequency_cm-1": 443, "symmetry": "B1", "allowed_in": "Raman and infrared", "gruneisen_parameter": 1.15, "slope_cm-1_per_GPa": 8.2, "kinetic_energy_and_motion": "P 100%; stretches P–P"}, {"frequency_cm-1": 445, "symmetry": "B2", "allowed_in": "Raman and infrared", "gruneisen_parameter": 1.13, "slope_cm-1_per_GPa": 8.1, "kinetic_energy_and_motion": "P 99%; stretches P–P"}, {"frequency_cm-1": 452, "symmetry": "A1", "allowed_in": "Raman and infrared", "gruneisen_parameter": 1.15, "slope_cm-1_per_GPa": 8.4, "kinetic_energy_and_motion": "P 100%; stretches P–P"}, {"frequency_cm-1": 453, "symmetry": "A2", "allowed_in": "Raman", "gruneisen_parameter": 1.15, "slope_cm-1_per_GPa": 8.4, "kinetic_energy_and_motion": "P 100%; stretches P–P"}, {"frequency_cm-1": 461, "symmetry": "B1", "allowed_in": "Raman and infrared", "gruneisen_parameter": 0.87, "slope_cm-1_per_GPa": 6.5, "kinetic_energy_and_motion": "P 100%; stretches P–P"}, {"frequency_cm-1": 463, "symmetry": "B2", "allowed_in": "Raman and infrared", "gruneisen_parameter": 0.87, "slope_cm-1_per_GPa": 6.5, "kinetic_energy_and_motion": "P 100%; stretches P–P"}], "bulk_modulus_GPa": 62, "percent_change_of_axes_for_1_percent_of_volume": {"a": 0.27, "b": 0.35, "c": 0.39}}, "structure": {"cell": {"a": 9.932, "b": 5.434, "c": 5.202}, "sites": [["Cd", "4a", 0.1521, 0.101, 0], ["P", "4a", 0.0065, 0.7259, 0.1488], ["P", "4a", 0.1201, 0.441, 0.3456]], "relaxed_in": "r²SCAN", "starting_structure": "a measured one from the Crystallography Open Database"}, "ground_state": {"method": "r²SCAN", "program": "dft", "energy_above_hull_meV_per_atom": 0, "magnetic_order": "none"}, "notes_on_the_results": {"notes": ["A separate calculation of its harmonic spectrum, by frozen waves, found no imaginary mode at its own wavevectors."]}, "run_times": {"this_property": ["r²SCAN relaxation in a fixed cell, 6 runs (12 atoms, 144 k-points): from 8 s (1 step) to 38 s (4 steps) on 16 vCPUs, summing to 2.4 min.", "r²SCAN DFPT Γ-point phonons with their ground state, 3 runs (12 atoms, 75 k-points): 2.0 to 6.0 min each on 16 vCPUs, summing to 11 min.", "Together these used 3.5 vCPU-hours."]}}